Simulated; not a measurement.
{"formula": "La2Bi4O9", "space_group": "C2", "property": "surface energy and band edges", "of": {"face": "(3 1 -1)", "terminations": ["O, with O at 0.15 Å, O at 0.68 Å and O at 0.78 Å beneath it as cut", "O, with O at 0.25 Å and O at 0.55 Å beneath it as cut"]}, "method": {"name": "r²SCAN on a slab", "program": "dft"}, "notes": ["The slab's two sides differ, so its energy and stress are their means, and any pair of numbers is in the order of the terminations.", "The slab is bare and stoichiometric. A learned potential (PET-OMat) chose its cut.", "The values leave out spin–orbit coupling.", "The remaining notes are on the crystal's structure and ground state.", "The gap in r²SCAN is typically 20 to 30% too narrow, by our tests."], "caution": "Some of these results are doubtful; see the notes after them.", "values": {"mean_surface_energy_J_per_m2": null, "ionisation_energy_eV": null, "electron_affinity_eV": null}, "structure": {"cell": {"a": 18.259, "b": 4.041, "c": 6.92, "beta": 97.52}, "sites": [["La", "4c", 0.2437, 0, 0.751], ["Bi", "4c", 0.0774, 0.5328, 0.8745], ["Bi", "4c", 0.0857, 0.997, 0.347], ["O", "2a", 0, 0.9271, 0], ["O", "4c", 0.1024, 0.9452, 0.6813], ["O", "4c", 0.1066, 0.5106, 0.2102], ["O", "4c", 0.1959, 0.4992, 0.9106], ["O", "4c", 0.2016, 0.0071, 0.3874]], "relaxed_in": "r²SCAN", "starting_structure": "a calculated one from the Alexandria database", "slab": {"atoms": 90, "thickness_A": 18.6, "surface_cell": {"a": 8.01, "b": 10.9, "gamma": 68.9}}}, "ground_state": {"method": "r²SCAN", "program": "dft", "energy_above_hull_meV_per_atom": 58, "magnetic_order": "none"}, "notes_on_the_results": {"notes": ["As cut, the slab has an electric field inside, from a polar cut or from charge that passes between its sides, and it wasn't relaxed. Another termination of this face needn't have one. Such a field tilts a slab's levels, and makes its energy depend on its thickness. So its figures are unreliable, and none is given as a value.", "The cut breaks 4.9 Bi–O (2.22 to 2.37 Å) and 4.9 La–O (2.48 to 2.52 Å) bonds per nm², besides 2.5 Bi–O (2.79 to 3.01 Å) contacts, for the two new faces together."], "on_the_method": {"known_error": "None applies, since it gives no value."}}, "run_times": {"this_property": ["The learned potential PET-OMat, first guess at the structure, which DFT may not use (15 atoms): 10 s on 4 vCPUs (AMD EPYC).", "The learned potential PET-OMat, screening and relaxations of candidate slabs, 6 runs (at most 128 atoms): from 2.1 min (1 face) to 9.0 min (16 faces) on 16 vCPUs, summing to 24 min.", "r²SCAN single point, 21 runs: from 19 s (30 atoms, 42 k-points) to 16 min (150 atoms, 24 k-points, cell with vacuum) on 16 vCPUs, summing to 73 min.", "r²SCAN single point, 8 runs: from 23 s (15 atoms, 50 k-points) to 67 s (30 atoms, 10 k-points, cell with vacuum) on 4 vCPUs (AMD EPYC), summing to 4.5 min.", "r²SCAN single point (180 atoms, 20 k-points, cell with vacuum): 11 min on 32 vCPUs (AMD EPYC).", "r²SCAN relaxation in a fixed cell, 3 runs (cell with vacuum): from 27 s (30 atoms, 8 k-points, 6 steps) to 3.1 min (120 atoms, 4 k-points, 8 steps) on 16 vCPUs (AMD EPYC), summing to 4.2 min.", "r²SCAN single point with band energies (45 atoms, 10 k-points, bands at 24 k-points, cell with vacuum): 75 s on 16 vCPUs (AMD EPYC).", "r²SCAN single point with band energies, 2 runs (15 atoms, bands at 1 k-point): 13 s (30 k-points) and 16 s (48 k-points) on 4 vCPUs (AMD EPYC).", "HSE06 single point with band energies (15 atoms, 48 k-points, bands at 1 k-point): 82 s on 16 vCPUs (Intel Xeon).", "HSE06 single point (30 atoms, 3 k-points, cell with vacuum): 3.1 min on 16 vCPUs (AMD EPYC).", "Together these used 35 vCPU-hours.", "These runs were for 8 cuts of its faces together."]}}